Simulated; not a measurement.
{"formula": "V2O5", "space_group": "Pmmn", "property": "relaxed structure and ground state", "method": {"name": "MS2", "program": "VASP 6.6.1", "in_general": "The crystal is relaxed with density functional theory in VASP, a plane-wave PAW code, using MS2, a meta-GGA functional, with spin. DFT starts from a learned potential's guess (PET-MAD or PET-OMat) where that lies near the starting structure, and from the starting structure too where the guess goes far. A few collinear magnetic orders are tried wherever a moment survives, and the relaxation keeps the starting symmetry unless such an order lowers it. All this is at 0 K, for perfectly ordered crystals, without zero-point energy, spin–orbit coupling, a Hubbard U or long-range dispersion forces. VASP gives the energies, forces and stresses, and our own optimiser moves the atoms and the cell, with the stress corrected for the finite cutoff. In our tests, runs on one structure settled in states up to 0.17 eV per atom apart, and volumes were up to 8% too small."}, "values": {"volume_Å3_per_atom": 12.84, "density_g_per_cm3": 3.36, "formation_energy_eV_per_atom": -2.331, "band_gap_eV": 2.17, "least_direct_gap_eV": 2.43, "magnetic_order": "none"}, "structure": {"origin_choice": 2, "cell": {"a": 3.547, "b": 11.496, "c": 4.409}, "sites": [["V", "4e", 0.25, 0.1014, 0.1125], ["O", "2a", 0.25, 0.25, 1.0036], ["O", "4e", 0.25, 0.104, 0.4702], ["O", "4e", 0.25, 0.5685, 0.9948]], "relaxed_in": "MS2", "starting_structure": "a measured one from the Crystallography Open Database", "before_relaxation": {"space_group": "Pmmn", "origin_choice": 2, "cell": {"a": 3.564, "b": 11.512, "c": 4.368}, "sites": [["V", "4e", 0.25, 0.1012, 0.1083], ["O", "2a", 0.25, 0.25, 0.999], ["O", "4e", 0.25, 0.1043, 0.469], ["O", "4e", 0.25, 0.5689, 0.997]]}}, "measured": ["Measured at 292 K: a = 3.564 Å, b = 11.512 Å and c = 4.368 Å (Enjalbert and Galy, Acta Crystallographica C, 1986; COD 2020756). The relaxed volume is 0.3% larger. In the measured cell, the relaxed fractional coordinates put every atom within 0.02 Å of its measured place."], "notes_on_the_results": {"notes": ["Relaxed V₂O₅: space group Pmmn, 14 atoms in the primitive cell, 12.84 Å³ per atom, 3.36 g/cm³", "Neighbours: V has 5 O (1 at 1.58 and 4 at 1.77 to 2.02 Å) [distorted VO₅ square pyramid]. O1 has 2 V at 1.77 Å (149° apart). O2 has 1 V at 1.58 Å. O3 has 3 V (2 at 1.87 and 1 at 2.02 Å). The shortest V–V distance is 3.09 Å.", "The strongest bonds, judged by their lengths, form layers, and the shortest contact between those is V–O at 2.83 Å. The longer bonds between the layers would make it count as three-dimensional if all were about 0.1 Å shorter, so calling it layered says little about how firmly the layers hold.", "Formation energy: −2.331 eV per atom, from bcc V (space group Im-3m) and O₂ molecules.", "Magnetism: no moments survive from a start with parallel spins.", "Band gap (MS2): 2.17 eV, indirect, from a point near k = (0.45, 0, 0.5) to Γ. The least direct gap is 2.43 eV, at the zone-boundary point k = (0, 0, 0.5). Here k is in the reciprocal axes of the conventional cell."]}, "run_times": {"this_calculation": ["VASP, MS2 single point (14 atoms, 24 k-points, spin-polarised, light settings): 4.8 min on 4 vCPUs (Intel Xeon).", "The learned potential PET-OMat, finite-difference Hessian to precondition DFT's relaxation, 3 runs (14 atoms): 10 to 14 s each on 4 vCPUs, summing to 35 s.", "VASP, MS2 relaxation, 3 runs (14 atoms): from 3.6 min (24 k-points, 3 steps) to 13 min (24 k-points, 10 steps) on 16 vCPUs, summing to 23 min.", "VASP, MS2 single point with band energies (14 atoms, 60 k-points, bands at 104 k-points): 44 min on 16 vCPUs (AMD EPYC).", "Together these used 18 vCPU-hours."]}}